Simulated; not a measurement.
{"formula": "LiMo2O5(AsO4)", "space_group": "Pmmn", "property": "refractive index and optical absorption", "method": {"name": "r²SCAN by independent particles, moved to HSE06's gap, without excitons, local fields, phonons or spin–orbit coupling", "program": "dft", "known_error": "In our tests on 54 crystals with direct gaps over 1.2 eV, it missed the refractive index measured below the gap by 3% on average, while Abbe numbers were about a quarter too high, and absorption near the edge was often only half the measured."}, "notes": ["The onsets share the error of HSE06's gap. In our tests on 35 oxides of early transition metals to which it gave over 4 eV, HSE06's gap was always wider than the measured one, mostly an edge of absorption, by 1.0 eV on average.", "Coordinates of k are in the reciprocal axes of the conventional cell.", "The remaining notes are on the crystal's structure and ground state.", "In a wide-gap oxide of Ti, V, Nb, Ta, Mo or W, the gap in r²SCAN is typically 0 to 15% below the measured edge of absorption, by our tests."], "values": {"refractive_index_at_long_wavelengths": 1.94, "electronic_permittivity": 3.74, "refractive_index_at_589_nm": 1.99, "refractive_index_at_589_nm_by_polarisation": {"along a": 2.08, "along b": 2.0, "along c": 1.88}, "birefringence_at_long_wavelengths": 0.187, "birefringence_at_589_nm": 0.202, "abbe_number": 26, "onset_of_direct_absorption_at_1_per_μm_eV": 4.75, "onset_above_band_gap_eV": 0.48, "onset_of_direct_absorption_at_10_per_μm_eV": 5.03, "direct_absorption_at_589_nm_per_μm": 0, "efficiency_of_an_ideal_solar_cell_0.5_μm_thick_by_direct_absorption_percent": 0.0}, "structure": {"origin_choice": 2, "cell": {"a": 5.462, "b": 7.585, "c": 8.892}, "sites": [["Li", "2a", 0.25, 0.25, 0.1082], ["Mo", "4e", 0.25, 0.0398, 0.7617], ["As", "2b", 0.25, 0.75, 0.4566], ["O", "2a", 0.25, 0.25, 0.883], ["O", "4e", 0.25, 0.562, 0.5592], ["O", "4f", 0.007, 0.25, 0.6459], ["O", "8g", 0.0055, 0.5683, 0.8348]], "relaxed_in": "r²SCAN", "starting_structure": "a measured one from the Crystallography Open Database"}, "ground_state": {"method": "r²SCAN", "program": "dft", "energy_above_hull_meV_per_atom": 19, "magnetic_order": "none"}, "notes_on_the_results": {"notes": ["Every transition is moved up by 1.16 eV, which makes the least direct gap 4.27 eV, as in HSE06. That is also its band gap.", "The transition across r²SCAN's least direct gap, at a point near k = (0, 0.43, 0.48), is forbidden or nearly so: its Kane energy 2|p|²/m is under 0.01 eV. The first transition at that point whose mean Kane energy is 1 eV or more lies 0.83 eV higher.", "Direct absorption that is under 1 per μm, but can still matter in a thick piece, begins at the least direct gap of 4.27 eV.", "Some polarisation reaches 1 per μm at 4.45 eV, and at 4.77 eV all of them do, a spread of 0.32 eV. By axis, it is first reached at 4.45 eV along a, 4.73 eV along b and 4.77 eV along c. In between, the strongest absorption falls back to 0.77 per μm, at 4.68 eV.", "Up to 11 eV, the mean ε₂, smoothed, has peaks of 2.5 at 5.2 eV, 6.3 at 6.0 eV and 4.4 at 9.7 eV."]}, "run_times": {"this_property": ["HSE06 single point with band energies (26 atoms, 16 k-points, bands at 1 k-point): 35 s on 16 vCPUs (AMD EPYC).", "r²SCAN single point with independent-particle optics, 2 runs (26 atoms, 48 k-points): 30 s (1 k-point for the optics, 62 empty bands) and 9.9 min (99 empty bands) on 4 vCPUs (AMD EPYC).", "Together these used 51 vCPU-minutes."]}}